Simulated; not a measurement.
{"formula": "LiNbO3", "space_group": "R3c", "property": "a dopant's or impurity's charge states, levels and formation energy", "of": {"defect": "Br on O's site"}, "series": ["Guests on O's site in LiNbO3 (R3c)", "Br on O's site in different crystals"], "results": {"r²SCAN": {"method": {"name": "r²SCAN supercell at one k-point, searched from several starting structures in PBEsol, corrected for its size, and set against HSE06's band edges, with the energies of the states that are stable or nearly so from a larger supercell of 190 atoms", "program": "VASP 6.6.1 for the supercells and the alignment of the band edges, and our DFT code for the host's permittivities, gap in HSE06 and competing phases, with our own scripts for the search, the relaxations and the size correction", "known_error": "As it's run here, 16 levels of single donors were 0.12 eV from measured ones on average, or 39% of their mean depth. It gave no value for 4 more, which may be the harder ones. The tests of the method as it's run here weren't blind: the calculation, and our rules for which values count, were refined after results on those cases had been seen, though nothing was fitted to them. With earlier builds and no larger supercell, a blind test missed our pass mark on 20 donors, whose depths were 0.15 eV from measured ones on average (75% of the mean depth). Formation energies were checked only for 8 interstitial 3d metals in Si, and were 0.43 eV (16%) from measured ones on average, and mostly too low.", "formation_energies": "They are VASP's, all lowered by 0.19 eV, which is our DFT code's difference from it on single points at a charge of +1, each with its own elements. That is because VASP's PAW files here are lighter. At a charge of +7 the shifted energy still lies about 0.22 eV above our DFT code's."}, "values": {"host_band_gap_in_HSE06_eV": 5.03, "stable_charges": [7, 5, 1, 0], "further_charges_may_be_stable": true, "transition_levels": [{"charges": "+7/+5", "above_valence_band_eV": 1.09, "below_conduction_band_eV": 3.94}, {"charges": "+5/+1", "above_valence_band_eV": 1.65, "below_conduction_band_eV": 3.39}, {"charges": "+1/0", "rests_on": "the carrier's orbital in the distorted cell without it, which avoids self-interaction", "above_valence_band_eV": 4.33, "below_conduction_band_eV": 0.7, "kind": "electron localised at the defect"}], "formation_energy_with_fermi_level_at_valence_band_top_eV": {"+7": -9.9, "+6": -8.71, "+5": -7.72, "+4": -5.29, "+3": -4.07, "+2": -2.34, "+1": -1.14, "0": 3.19}, "formation_energy_with_fermi_level_in_mid_gap_eV": 1.37, "growth_for_these_energies": {"favours_the_defect": "most", "chemical_potentials_from_elements_at_0_K_eV": {"Br": -1.47, "O": -3.56}, "in_equilibrium_with": ["solid LiBr from the Materials Project", "solid LiNbO₂ from the Materials Project", "solid LiNb₃O₈ from the Materials Project"]}, "unpaired_electrons": {"+7": 0, "+5": 0, "+1": 0, "0": 1}, "capture_of_a_carrier": {"charge_before": 2, "captures": "electron", "zero_phonon_line_eV": 3.83, "relaxation_energy_eV": 1.2, "mean_phonon_energy_meV": 54, "huang_rhys_factor": 22.1, "classical_barrier_to_nonradiative_capture_eV": 1.45, "emission_peak_if_radiative_eV": 2.63, "emission_width_at_300_K_eV": 0.68}}, "bader_charges": {"method": "Bader's partition of r²SCAN's density in our DFT code, on VASP's structures and spins, in units of e. They are usually much smaller than formal charges.", "by_the_cell's_charge": {"+7": {"guest": 2.11, "atom_that_it_replaces": -1.26, "nearest_neighbours": [{"element": "O", "count": 3, "mean_charge": -0.97, "in_the_perfect_crystal": -1.26}]}, "+5": {"guest": 1.22, "atom_that_it_replaces": -1.26, "nearest_neighbours": [{"element": "O", "count": 2, "mean_charge": -0.97, "in_the_perfect_crystal": -1.26}]}, "+1": {"guest": -0.59, "atom_that_it_replaces": -1.26, "nearest_neighbours": [{"element": "Li", "count": 2, "mean_charge": 0.89, "in_the_perfect_crystal": 0.91}, {"element": "Nb", "count": 2, "mean_charge": 2.78, "in_the_perfect_crystal": 2.87}]}}}, "second_code": {"method": "Our DFT code repeated the stable states in r²SCAN as single points on VASP's structures and spins, with its own PAW files and its own energies of the elements. It then searched each for a lower electronic state, with the spin free and the atoms held. The structures, the band edges, any change in a larger supercell and any hydrogen-like estimate are taken from the first calculation, so those aren't checked. For a localised carrier only the closed shell at its structure was repeated, since its energy is taken from that.", "levels_above_valence_band": {"(+7/+5)": {"VASP_eV": 1.09, "dft_eV": 1.14, "difference_as_percent_of_the_gap": 1.1}, "(+5/+1)": {"VASP_eV": 1.65, "dft_eV": 1.67, "difference_as_percent_of_the_gap": 0.6}, "(+1/0)": {"VASP_eV": 4.33, "dft_eV": 4.44, "difference_as_percent_of_the_gap": 2.2}}, "formation_energy_from_the_elements_in_mid_gap": {"VASP_eV": 3.65, "dft_eV": 3.46, "difference_as_percent": -5.3}, "search_by_charge": {"+7": "It found no state more than 0.05 eV lower.", "+5": "It found no state more than 0.05 eV lower.", "+1": "It found no state more than 0.05 eV lower."}}, "g0w0": {"method": "Our DFT code ran G₀W₀ from r²SCAN, without spin–orbit coupling, on the host's own cell, with a k-mesh of 3×3×3, and on the defect's closed shells, with the supercell's 80 sites and one k-point. A closed shell's quasiparticle gives the level with the atoms held, and our own code corrects that for the cell's size, taking its charge as a point. VASP's energy of the relaxation that follows is added where an electron leaves, and subtracted where one arrives. A level that takes several electrons at once is the mean of its steps. These levels weren't converged in the cell's size or checked against measurements, and a d or f level can depend strongly on the functional from which G₀W₀ starts.", "host's_gap_eV": 5.3, "levels": {"(+7/+5)": {"r²SCAN's_level_as_percent_of_HSE06's_gap": 22, "G₀W₀'s_level_above_its_valence_band_eV": 1.02, "as_percent_of_its_gap": 19, "steps": [{"from_charge": 7, "to_charge": 6, "G₀W₀'s_level_with_the_atoms_held_eV": 3.72, "change_in_a_larger_supercell_eV": -0.03}, {"from_charge": 5, "to_charge": 6, "G₀W₀'s_level_with_the_atoms_held_eV": 0.13, "change_in_a_larger_supercell_eV": -0.09}]}}}}, "HSE06": {"method": {"name": "HSE06 supercell at one k-point, with the atoms relaxed from where r²SCAN left them after a search in PBEsol, and corrected for its size, with r²SCAN's changes of energy in a larger supercell of 190 atoms", "program": "Our DFT code, after the semilocal runs in VASP 6.6.1, with our own scripts for the search, the relaxations and the size correction", "known_error": "As it's run here, 19 levels of single donors were 0.10 eV from measured ones on average, or 32% of their mean depth. It gave no value for 1 more, which may be the harder ones. The tests of the method as it's run here weren't blind: the calculation, and our rules for which values count, were refined after results on those cases had been seen, though nothing was fitted to them. With an earlier build of VASP, no larger supercell and the atoms held, a blind test missed our pass mark on 20 donors, whose depths were 0.13 eV from measured ones on average (59% of the mean depth)."}, "values": {"host_band_gap_eV": 5.13, "stable_charges": [7, 5, 1, 0, -1], "further_charges_may_be_stable": true, "transition_levels": [{"charges": "+7/+5", "above_valence_band_eV": 1.21, "below_conduction_band_eV": 3.92}, {"charges": "+5/+1", "above_valence_band_eV": 1.75, "below_conduction_band_eV": 3.38}, {"charges": "+1/0", "above_valence_band_eV": 4.54, "below_conduction_band_eV": 0.59}, {"charges": "0/-1", "above_valence_band_eV": 4.73, "below_conduction_band_eV": 0.4}]}}, "DD-RSH-CAM": {"method": {"name": "DD-RSH-CAM supercell at one k-point, with the atoms relaxed from where r²SCAN left them after a search in PBEsol, and corrected for its size, with r²SCAN's changes of energy in a larger supercell of 190 atoms", "program": "Our DFT code, after the semilocal runs in VASP 6.6.1, with our own scripts for the search, the relaxations and the size correction", "known_error": "As it's run here, 20 levels of single donors were 0.15 eV from measured ones on average, or 50% of their mean depth, and mostly too deep. The tests of the method as it's run here weren't blind: the calculation, and our rules for which values count, were refined after results on those cases had been seen, though nothing was fitted to them. With an earlier build of VASP, no larger supercell and the atoms held, a blind test missed our pass mark on 17 donors, whose depths were 0.19 eV from measured ones on average (79% of the mean depth)."}, "values": {"host_band_gap_eV": 6.19, "stable_charges": [7, 5, 1, 0, -1], "further_charges_may_be_stable": true, "transition_levels": [{"charges": "+7/+5", "above_valence_band_eV": 1.96, "below_conduction_band_eV": 4.23}, {"charges": "+5/+1", "above_valence_band_eV": 2.46, "below_conduction_band_eV": 3.73}, {"charges": "+1/0", "above_valence_band_eV": 5.16, "below_conduction_band_eV": 1.03}, {"charges": "0/-1", "above_valence_band_eV": 5.58, "below_conduction_band_eV": 0.61}]}}}, "formation_energy_from_the_elements_in_mid_gap": {"about": "The guest comes from its element at 0 K, and any atom that it replaces returns to its own, so no compound limits their chemical potentials. The Fermi level is in the middle of HSE06's gap, and each method has its own lowest charge there. The elements have r²SCAN's structures and magnetic orders in each method, but for weak moments and moves worth under 0.05 eV, and any change that r²SCAN found in a larger supercell is added in each. Unless it's noted otherwise, the r²SCAN and rev-vdW-DF2 values are VASP's, shifted by our DFT code's difference from it on single points in r²SCAN. The HSE06 value comes from the same code and supercells as its levels, with no dispersion forces. The rev-vdW-DF2 value comes from single points in VASP on r²SCAN's structures and spins, at each charge within 0.5 eV of the lowest in r²SCAN. HSE06's and rev-vdW-DF2's formation energies haven't been checked against measurements.", "r²SCAN": {"program": "VASP, shifted towards our DFT code", "charge": 1, "energy_eV": 3.46}, "HSE06": {"program": "our DFT code", "charge": 1, "energy_eV": 3.25, "by_charge_with_fermi_level_at_valence_band_top_eV": {"+7": -8.72, "+5": -6.3, "+1": 0.68, "0": 5.22, "−1": 9.96}}, "rev-vdW-DF2": {"program": "VASP, shifted towards our DFT code", "charge": 1, "energy_eV": 3.52}, "agreement": {"on_the_sign": "they agree", "spread_eV": 0.27, "spread_as_percent_of_the_mean_size": 8}}, "explaining_quantities": {"about": "These are for the first supercell, and the charges that came out stable, except those whose energy is only an estimate. Each functional relaxes from the last one's structure, and stops once it's predicted to gain under 8 meV more (16 in r²SCAN, after its first step), so distances may be a few hundredths of an Å off its own minimum, or still the last one's. One k-point can split bonds that should be equal, by as much as 6% for a soft centre in a narrow gap, and so a splitting of that size doesn't show a real distortion. A guest's move off its site may be false too. Orbitals are Kohn–Sham ones at the supercell's one k-point, which misses the band edges, and count from that functional's own valence-band top with no correction for the cell's charge, so they aren't transition levels. The nearest atoms needn't all be bonded.", "host_band_edges_on_r²SCAN's_structure_with_the_mean_potentials_aligned": {"r²SCAN": {"valence_band_top_eV": 0.0, "conduction_band_bottom_eV": 3.94}, "HSE06": {"valence_band_top_eV": -0.71, "conduction_band_bottom_eV": 4.32}}, "host_static_permittivity_in_r²SCAN_principal_values": [24.3, 39.6, 39.6], "r²SCAN": {"moments_and_shares": "within VASP's atomic spheres", "nearest_atoms_of_the_replaced_atom_Å": {"Nb": [1.9, 2.14], "Li": [2.03, 2.23]}, "by_charge": {"+7": {"nearest_atoms_Å": {"O": [1.67, 1.76, 2.47]}, "guest_off_its_site_Å": 2.05, "the_cell's_moment_μB": 0, "highest_filled_orbital": {"eV": 0.06, "percent_on_the_guest": 0}, "lowest_empty_orbital": {"eV": 2.98, "percent_on_the_guest": 36}}, "+5": {"nearest_atoms_Å": {"O": [1.77, 2.51], "Li": [2.44]}, "guest_off_its_site_Å": 1.54, "the_cell's_moment_μB": 0, "highest_filled_orbital": {"eV": 0.72, "percent_on_the_guest": 30}, "lowest_empty_orbital": {"eV": 3.45, "percent_on_the_guest": 4}}, "+1": {"nearest_atoms_Å": {"Li": [2.27, 2.51], "Nb": [2.49, 2.55], "O": [2.82]}, "guest_off_its_site_Å": 0.35, "largest_move_of_a_host_atom_Å": 0.55, "the_cell's_moment_μB": 0, "highest_filled_orbital": {"eV": 0.44, "percent_on_the_guest": 41}, "lowest_empty_orbital": {"eV": 3.81, "percent_on_the_guest": 1}}, "0": {"nearest_atoms_Å": {"Li": [2.27, 2.5], "Nb": [2.47, 2.56], "O": [2.83]}, "guest_off_its_site_Å": 0.35, "largest_move_of_a_host_atom_Å": 0.54, "percent_of_the_trapped_carrier_on_the_guest": 2}}}, "HSE06": {"moments_and_shares": "Hirshfeld's and Voronoi's, in our DFT code", "nearest_atoms_of_the_replaced_atom_Å": {"Nb": [1.86, 2.14], "Li": [2.06, 2.25]}, "by_charge": {"+7": {"nearest_atoms_Å": {"O": [1.65], "Li": [2.5]}, "guest_off_its_site_Å": 2.09, "largest_move_of_a_host_atom_Å": 1.68, "the_cell's_moment_μB": 0, "highest_filled_orbital": {"eV": 0.07, "percent_on_the_guest": 0}, "lowest_empty_orbital": {"eV": 4.61, "percent_on_the_guest": 24}}, "+5": {"nearest_atoms_Å": {"O": [1.73, 2.59], "Li": [2.45]}, "guest_off_its_site_Å": 1.56, "largest_move_of_a_host_atom_Å": 1.68, "the_cell's_moment_μB": 0, "highest_filled_orbital": {"eV": 0.81, "percent_on_the_guest": 32}, "lowest_empty_orbital": {"eV": 4.75, "percent_on_the_guest": 3}}, "+1": {"nearest_atoms_Å": {"Li": [2.28, 2.53], "Nb": [2.5, 2.55], "O": [2.8, 2.83]}, "guest_off_its_site_Å": 0.38, "largest_move_of_a_host_atom_Å": 0.56, "the_cell's_moment_μB": 0, "highest_filled_orbital": {"eV": 0.59, "percent_on_the_guest": 45}, "lowest_empty_orbital": {"eV": 5.14, "percent_on_the_guest": 2}}, "0": {"nearest_atoms_Å": {"Li": [2.52], "Nb": [2.45, 2.53], "O": [2.81, 2.84]}, "guest_off_its_site_Å": 0.37, "largest_move_of_a_host_atom_Å": 0.55, "the_cell's_moment_μB": 1, "moment_on_the_guest_μB": 0.03, "highest_filled_orbital": {"eV": 3.81, "percent_on_the_guest": 4}, "lowest_empty_orbital": {"eV": 5.19, "percent_on_the_guest": 1}}, "-1": {"nearest_atoms_Å": {"Li": [2.49], "Nb": [2.53, 2.58], "O": [2.8]}, "guest_off_its_site_Å": 0.32, "largest_move_of_a_host_atom_Å": 0.72, "the_cell's_moment_μB": 0, "highest_filled_orbital": {"eV": 3.7, "percent_on_the_guest": 1}, "lowest_empty_orbital": {"eV": 5.1, "percent_on_the_guest": 0}}}}, "DD-RSH-CAM": {"moments_and_shares": "Hirshfeld's and Voronoi's, in our DFT code", "nearest_atoms_of_the_replaced_atom_Å": {"Nb": [1.85, 2.13], "Li": [2.08, 2.25]}, "by_charge": {"+7": {"nearest_atoms_Å": {"O": [1.68], "Li": [2.5]}, "guest_off_its_site_Å": 2.09, "the_cell's_moment_μB": 0, "highest_filled_orbital": {"eV": 0.07, "percent_on_the_guest": 0}, "lowest_empty_orbital": {"eV": 5.77, "percent_on_the_guest": 14}}, "+5": {"nearest_atoms_Å": {"O": [2.65], "Li": [2.46]}, "guest_off_its_site_Å": 1.56, "the_cell's_moment_μB": 0, "highest_filled_orbital": {"eV": 0.98, "percent_on_the_guest": 37}, "lowest_empty_orbital": {"eV": 5.83, "percent_on_the_guest": 2}}, "+1": {"nearest_atoms_Å": {"Li": [2.54], "Nb": [2.5, 2.55], "O": [2.8, 2.81]}, "guest_off_its_site_Å": 0.41, "largest_move_of_a_host_atom_Å": 0.58, "the_cell's_moment_μB": 0, "highest_filled_orbital": {"eV": 0.73, "percent_on_the_guest": 49}, "lowest_empty_orbital": {"eV": 6.21, "percent_on_the_guest": 1}}, "0": {"nearest_atoms_Å": {"Li": [2.54], "Nb": [2.47, 2.55], "O": [2.79, 2.84]}, "guest_off_its_site_Å": 0.41, "largest_move_of_a_host_atom_Å": 0.57, "the_cell's_moment_μB": 1, "moment_on_the_guest_μB": 0.03, "highest_filled_orbital": {"eV": 3.89, "percent_on_the_guest": 4}, "lowest_empty_orbital": {"eV": 6.26, "percent_on_the_guest": 1}}, "-1": {"nearest_atoms_Å": {"Li": [2.51], "Nb": [2.55, 2.59], "O": [2.8]}, "guest_off_its_site_Å": 0.36, "largest_move_of_a_host_atom_Å": 0.73, "the_cell's_moment_μB": 0, "highest_filled_orbital": {"eV": 3.95, "percent_on_the_guest": 1}, "lowest_empty_orbital": {"eV": 6.16, "percent_on_the_guest": 0}}}}}, "structure": {"host": {"relaxed_in": "r²SCAN", "relaxed_by": "our DFT code", "cell": {"a": 5.138, "c": 13.884}, "sites": [["Li", "6a", 0, 0, 0], ["Nb", "6a", 0, 0, 0.2181], ["O", "18b", 0.0448, 0.3435, 0.2812]], "starting_structure": "a measured one from the Crystallography Open Database"}, "defect_in_r²SCAN": {"supercell_vectors_Å": [[-5.138, -8.899, 0.0], [-10.275, 0.0, 0.0], [-5.138, -2.966, -9.256]], "the_16_nearest_atoms_from_the_guest_by_charge_Å": {"+7": [["O", 1.44, -0.06, 0.83], ["O", -0.97, 1.1, 0.79], ["O", 0.65, 1.01, -1.29], ["O", -1.95, -0.26, -1.5], ["Li", -0.16, -0.49, -2.43], ["O", 0.8, -1.92, -1.49], ["Nb", 2.71, 1.42, -0.26], ["Li", -0.03, 2.71, 1.53], ["Nb", -2.98, 1.18, -0.25], ["Li", 2.3, -1.78, 1.58], ["O", 1.79, 2.73, 0.72], ["O", -1.81, 2.42, -1.6], ["O", 0.62, 1.28, 3.13], ["O", 3.08, -0.18, -1.59], ["Nb", 0.07, -3.58, -0.41], ["Li", -2.78, -1.74, 1.6]], "+5": [["O", 1.6, 0.3, 0.56], ["O", -0.91, 1.39, 0.6], ["Li", 0.06, 0.2, -2.43], ["O", 0.95, -1.56, -1.72], ["O", -1.88, 0.17, -1.73], ["O", 1.07, 1.82, -1.81], ["Li", 2.46, -1.32, 1.37], ["Nb", -2.73, 1.63, -0.42], ["Nb", 0.21, -3.15, -0.6], ["Li", 0.06, 2.98, 1.34], ["Nb", 2.68, 1.84, -0.45], ["Li", -2.67, -1.27, 1.44], ["O", 1.02, -1.26, 2.91], ["O", -1.72, -0.06, 2.9], ["O", 1.65, -2.97, 0.59], ["O", 0.73, 1.73, 2.94]], "+1": [["Li", -2.05, -0.15, 0.96], ["Nb", 1.21, -1.91, -1.04], ["Li", 1.11, 1.46, -1.72], ["Nb", 1.09, 1.6, 1.66], ["O", -0.48, -1.48, -2.35], ["O", 0.11, 2.84, 0.18], ["O", -0.85, 1.52, -2.28], ["O", -0.56, 1.36, 2.52], ["O", -0.91, -1.45, 2.38], ["O", 0.07, -2.97, 0.02], ["O", 1.95, -0.28, -2.25], ["O", 2.57, 1.6, 0.1], ["O", -2.56, 1.6, 0.1], ["O", -2.47, -1.77, 0.06], ["O", 2.02, 0.12, 2.4], ["O", 2.71, -1.69, 0.05]], "0": [["Li", -2.05, -0.15, 0.96], ["Nb", 1.14, -1.93, -1.04], ["Li", 1.1, 1.42, -1.74], ["Nb", 1.1, 1.59, 1.68], ["O", -0.53, -1.49, -2.35], ["O", 0.12, 2.83, 0.2], ["O", -0.86, 1.52, -2.28], ["O", -0.56, 1.35, 2.54], ["O", -0.9, -1.46, 2.4], ["O", 1.94, -0.3, -2.25], ["O", 0.06, -3.01, 0.07], ["O", 2.57, 1.58, 0.12], ["O", -2.57, 1.58, 0.11], ["O", -2.46, -1.78, 0.07], ["O", 2.02, 0.11, 2.41], ["O", 2.77, -1.78, 0.08]]}}}, "notes": {"on all the methods": ["Charges from +7 to −1 were calculated, in a supercell of 80 atoms whose images lie 10.3 Å apart. There, at one mean-value k-point, away from Γ, VASP relaxed 165 defect structures with PBEsol, and then, with r²SCAN, the best at each charge that the defect held. A relaxation stops, often at its first step in the second functional, once it is predicted to gain under 4 meV more in the first or 8 meV in the second (16 after its first step), and that gain is counted. One that runs out of steps may have up to 50 meV left. The size correction (after Kumagai and Oba) uses a static permittivity of 24 to 40 by axis. Of the structures in PBEsol, 60 began from random distortions, at charges of +7, +5, +3, +2, +1, 0 and −1, and 15 of these came to no usable end. Where PBEsol left other forms near the best there, the lowest few were relaxed in r²SCAN too. Last, 16 in PBEsol began from the best structure of a nearby charge. That stage, with its finds carried to nearby charges, lowered the first supercell's own state by 1.36 eV at +6, 1.01 eV at +5 and 0.37 eV at +4. Since the first supercell's size can decide between close structures, three more of them, at a charge of +7, were relaxed in r²SCAN in a larger one too. For the charge +7 such a structure lies 0.45 eV (9% of HSE06's gap) below the earlier choice there, and 0.07 eV above it in the first supercell. It takes that one's place in both cells. A structure that was replaced didn't go on to the hybrids, in which it could be the lower.", "At a charge of +7 it has moved so far that it is really an interstitial beside a vacancy.", "Only the nearest neighbours are listed, so longer bonds may be left out.", "Every value leaves out spin–orbit coupling, which in r²SCAN narrows the host's gap by 0.04 eV (1%).", "The host was relaxed with its symmetry kept. On a coarser k-mesh that both codes took, VASP's gap with the supercell's PAW files differs from our DFT code's in HSE06 by −0.108 eV (−2.2%), and in DD-RSH-CAM by −0.125 eV (−2.1%). The conduction-band bottom is set by our DFT code's gap, so depths below it from VASP's cells would change by as much against VASP's own.", "DD-RSH-CAM's share of exact exchange comes from the electronic permittivity in r²SCAN, and wasn't made self-consistent. Fitted to the screening in the random-phase approximation on r²SCAN's bands, its inverse range is 1.40 Å⁻¹.", "The search can still miss a lower structure. In 91 settled defects of a random sample, twelve further random starting structures at each charge that they held lowered the least energy at some Fermi level by over 0.1 eV in 11, in r²SCAN's first supercell. The median of those falls was 0.4 eV (17% of the gap), and the largest 1.9 eV. Counting unstable charges too, 27 of 424 states fell by over 0.1 eV. This record's values include no such further random structures.", "At a charge of +4, the stage with random starts replaced the search's earlier state, for a gain of under 0.5 eV. That earlier state didn't go on to any larger supercell or hybrid, where it could be the lower. ", "To scale any error here, 0.1 eV is 2% of this crystal's gap in HSE06. The tests and other runs of ours that the methods' notes cite mostly used earlier builds of the programs."], "on r²SCAN": ["Aligned by the mean electrostatic potential, HSE06's valence-band top lies 0.71 eV below r²SCAN's, and its conduction-band bottom 0.38 eV above r²SCAN's, whose gap is 3.94 eV with the supercell's settings. Unless it is said below, a deep level stays put while those edges move, so its depth changes by that edge's shift.", "With r²SCAN, VASP also relaxed the states that are stable or nearly so in a larger supercell, of 190 atoms whose images lie 13.7 Å apart, and corrected them likewise. That changed their energies by +0.36 eV at +7, +0.34 eV at +6, +0.25 eV at +5, +0.14 eV at +4, +0.09 eV at +3, −0.01 eV at +2, −0.07 eV at +1, −0.07 eV at 0, −0.12 eV at 0 with the electron trapped and −0.05 eV at −1. The results include those changes, while the structures and the relaxation that follows a capture are the first cell's. Any other charge takes the change of the nearest one that was repeated without a trapped carrier, or of that one's earlier structure where the larger cell chose another. Counting from the valence-band top, and with the structures that the larger cell chose, the first cell alone gave (+7/+5) at 1.14 eV; (+5/+1) at 1.73 eV; (+1/−1) at 4.34 eV.", "The level (+7/+5) takes more than one electron at once, but there the charge +6 lies 0.10 eV higher, so near that a negative U isn't shown. The level (+5/+1) takes more than one electron at once (negative U), and there the charge +4 lies 0.79 eV higher, +3 lies 0.36 eV higher and +2 lies 0.45 eV higher. At the level (+1/0) the electron is localised on a single Nb (one with 1 Br and 5 O neighbours). Its energy is taken from the orbital that it fills, in the distorted cell with that orbital empty, since r²SCAN would spread it out, and moves with the conduction-band bottom from r²SCAN to HSE06. It isn't known whether the defect can turn negative, since no starting structure put a second electron into the first one's distortion.", "At a charge of +1, it has 2 Li at 2.27 to 2.51 Å and 2 Nb at 2.49 to 2.55 Å, where O had 2 Nb at 1.88 to 2.14 Å and 2 Li at 2.05 to 2.24 Å, and lies 0.4 Å off the site. At a charge of 0 the defect has the localised electron. 62% of its orbital is on one Nb, with 7% on another Nb nearby. The first Nb's 5 bonds to O, of 1.87 to 2.18 Å, change by between −0.01 and +0.11 Å, and its bond to Br, of 2.49 Å, shortens by 0.03 Å.", "At a charge of +3 it or the atoms near it can rearrange, but the best such structure that was found misses being stable by 0.36 eV where it comes nearest: it has 1 O at 1.83 Å, where O had 2 Nb at 1.88 to 2.14 Å and 2 Li at 2.05 to 2.24 Å (of which 2 Li are now 2.30 to 2.65 Å away and 2 Nb are now 2.65 to 2.79 Å away), and lies 0.7 Å off the site, and one Li atom has moved 0.8 Å away from the defect's site.", "At a charge of +2 the defect can capture an electron from the conduction-band bottom, which frees 3.83 eV. The atoms then move, by 2.7 amu^½ Å in mass-weighted distance, and give 1.20 eV to phonons, so the emission peaks at 2.63 eV. Of that relaxation, 0.31 eV is the correction for the cell's size, mostly for the ions' polarisation beyond it. The motion and its forces are only those within the cell. By the forces that set off that motion, the phonons' mean energy is 54 meV, and so the Huang–Rhys factor is 22. That makes the band 0.60 eV wide at half its height in the cold, and 0.68 eV at 300 K. The two states' parabolas cross 1.4 eV up, which is the classical barrier to capture without light. Any error in HSE06's gap passes into these energies. This capture is at the level (+2/+1), 1.20 eV above the valence-band top and 3.83 eV below the conduction-band bottom. That isn't among the levels above, since the state at a charge of +2 misses being stable by 0.45 eV where it comes nearest. In that state, with one unpaired electron and 78% of the atoms' spin on one O and one Br, it has 2 Li at 2.27 to 2.60 Å, 1 O at 2.49 Å and 2 Nb at 2.57 to 2.66 Å, where O had 2 Nb at 1.88 to 2.14 Å and 2 Li at 2.05 to 2.24 Å, and lies 0.5 Å off the site. Stiff modes rule the phonons' mean energy, so the Huang–Rhys factor is a lower bound. The electron is taken from its band's edge, though by this method it first traps itself in this crystal, by 0.37 eV, which would lower the zero-phonon line by as much. In our tests of an earlier version of this method in GaN, emission peaks were 0.15 to 0.9 eV too low, or 4 to 26% of its gap.", "At a charge of +7 and +3 at least one starting structure didn't settle, or moved atoms too far out for this cell, and is left out. At a charge of −1, r²SCAN's own state would be stable. It is left out, since this method can't put a further electron's energy on the same footing as the trapped first one's, so the defect may well turn negative. At a charge of +7 the correction for the cell's size is 2.7 eV. It takes the charge as a point, and hasn't been tested here at so high a charge, so what rests on that state is less sure than usual. The search stops at a charge of +7, though the defect may have more electrons to lose. So a level may be missing, and the formation energy too high where the Fermi level is low.", "These further numbers aren't settled. A state at a charge of −1 isn't counted, since this method can't put a further, loosely held electron on the same footing as the trapped first one. If it is counted, then by r²SCAN's own states, at +7, +6, +5, +4, +3, +2, +1, 0 and −1, without the trapped one, (+1/−1) lies 0.68 eV below the conduction-band bottom.", "By this method an electron also traps itself in the perfect crystal, by 0.37 eV, so no more than the rest of its depth binds it to the defect.", "Br₂ and O₂ are taken as no richer than at 1000 K and 1 bar, and all else is at 0 K. With the Fermi level less than 1.54 eV above the valence-band top its energy is below zero, so it would form until it had pushed the Fermi level back.", "The size correction reaches 2.7 eV in the first supercell, so the energy at a charge of +7, +6 and +5 is less sure. In such a compound of Nb, HSE06's gap may be too wide as well as too narrow, and the levels' depths err with it. The edges' error also passes into the formation energies of charged states, and of those with a shallow or localised carrier.", "The chemical potentials rest on energies at 0 K in r²SCAN, by our DFT code, of the elements, the host and any competing phases, each relaxed within its symmetry and searched for lower magnetic states in small cells. Those phases were picked from lists of known and predicted crystals by earlier calculations and learned potentials' estimates, so one may have been missed. Unmeasured cells that seem to be only the host with a little of the guest weren't counted."], "on HSE06": ["Our DFT code then relaxed the perfect cell and ten of the defect's structures in HSE06, on the same lattice. The perfect cell's atoms moved by up to 0.06 Å, which gained 0.96 eV, and the defect's structures were given the same moves beforehand. The valence-band top and the gap of 5.13 eV are HSE06's by our DFT code for the crystal's own cell, whose atoms were relaxed likewise, but on a k-mesh and with its symmetry kept. That widened the gap by 0.10 eV.", "At each structure's end our DFT code searched for a lower electronic state, with the net spin free. The atoms were held in that search, so it can miss a state that is lower only once they have moved. For the states that count it found none more than 0.03 eV lower.", "With r²SCAN, VASP also relaxed the states that are stable or nearly so in a larger supercell, of 190 atoms whose images lie 13.7 Å apart, and corrected them likewise. That changed their energies by +0.36 eV at +7, +0.34 eV at +6, +0.25 eV at +5, +0.14 eV at +4, +0.09 eV at +3, −0.01 eV at +2, −0.07 eV at +1, −0.12 eV at 0 and −0.05 eV at −1. HSE06 wasn't run in that cell, and its energies at those charges are given the same changes. Any other charge takes the change of the nearest one that was repeated without a trapped carrier, or of that one's earlier structure where the larger cell chose another. Where its own electron is spread and not trapped, that state takes the change of the one without it.", "As the Fermi level rises through the gap, the defect's charge goes from +7 to +5, then +1, then 0, then −1. (+7/+5) lies 1.21 eV above the valence-band top and 3.92 eV below the conduction-band bottom. It takes more than one electron at once (negative U), and there the charge +6 lies 0.40 eV higher. (+5/+1) lies 1.75 eV above the valence-band top and 3.38 eV below the conduction-band bottom. It takes more than one electron at once (negative U), and there the charge +4 lies 0.92 eV higher, +3 lies 0.30 eV higher and +2 lies 0.55 eV higher. (+1/0) lies 4.54 eV above the valence-band top and 0.59 eV below the conduction-band bottom. (0/−1) lies 4.73 eV above the valence-band top and 0.40 eV below the conduction-band bottom.", "Counting from the valence-band top, the study from r²SCAN's energies, in HSE06's gap of 5.03 eV on r²SCAN's structure, has (+7/+5) at 1.09 eV; (+5/+1) at 1.65 eV; (+1/0) at 4.33 eV. That study's energy at a charge of 0 isn't plain r²SCAN's, whose self-interaction tends to spread a carrier. The trapped electron's energy is taken from its orbital, as calculated in the same structure without that carrier.", "At a charge of +1, it has 2 Li at 2.28 to 2.53 Å and 2 Nb at 2.50 to 2.55 Å, where O had 2 Nb at 1.84 to 2.14 Å and 2 Li at 2.09 to 2.26 Å, and lies 0.4 Å off the site. At a charge of −1, it has 2 Li at 2.30 to 2.49 Å, 2 Nb at 2.53 to 2.58 Å and 1 O at 2.80 Å, where O had 2 Nb at 1.84 to 2.14 Å, 2 Li at 2.09 to 2.26 Å and 1 O at 2.82 Å, and lies 0.3 Å off the site, and one Nb atom has moved 0.7 Å away from the defect's site. At a charge of +5, it has 2 O at 1.70 to 1.73 Å, where O had 2 Nb at 1.84 to 2.14 Å and 1 Li at 2.09 Å (of which 1 Li is now 3.31 Å away and 2 Nb are now 3.27 to 3.66 Å away), and lies 1.6 Å off the site, and one Nb atom has moved 1.7 Å away from the defect's site.", "At a charge of +3 it can rearrange, but the best such structure that was found misses being stable by 0.30 eV where it comes nearest: it has 1 O at 1.79 Å, where O had 2 Nb at 1.84 to 2.14 Å and 1 Li at 2.09 Å (of which 1 Li is now 2.31 Å away and 2 Nb are now 2.66 to 2.79 Å away), and lies 0.7 Å off the site, and one O atom has moved 0.8 Å towards the defect's site.", "The defect's own relaxation in HSE06 gained 0.37 eV at +7, 0.31 eV at +6, 0.25 eV at +5, 0.14 eV at +4, 0.14 eV at +3, 0.11 eV at +2, 0.05 eV at +1, 0.06 eV at 0 and 0.09 eV at −1. With self-interaction taken out, the study in r²SCAN traps an electron 0.70 eV from the conduction-band bottom, at a charge of 0. Methods can differ by half an eV or more on such a carrier, even on one structure.", "The following capture's numbers are only for information, and aren't settled, since one of its two states isn't counted as stable. At a charge of +7 the defect can capture an electron from the conduction-band bottom, which frees 3.52 eV. The atoms then move, by 6.3 amu^½ Å in mass-weighted distance, and give 2.58 eV to phonons, so the emission peaks at 0.94 eV. Of that relaxation, 0.19 eV is the correction for the cell's size, mostly for the ions' polarisation beyond it. The motion and its forces are only those within the cell. By the forces that set off that motion, the phonons' mean energy is 30 meV, and so the Huang–Rhys factor is 86. That makes the band 0.66 eV wide at half its height in the cold, and 0.91 eV at 300 K. The two states' parabolas cross 0.09 eV up, which is the classical barrier to capture without light. Any error in HSE06's gap passes into these energies. This capture is at the level (+7/+6), 1.61 eV above the valence-band top and 3.52 eV below the conduction-band bottom. That isn't among the levels above, since the state at a charge of +6 misses being stable by 0.40 eV where it comes nearest. In that state, with one unpaired electron and 76% of the atoms' spin on one Br and two O, it has 2 O at 1.65 Å, where O had 2 Nb at 1.84 to 2.14 Å and 1 Li at 2.09 Å (of which 1 Li is now 3.38 Å away and 2 Nb are now 3.37 to 3.66 Å away), and lies 1.6 Å off the site, and one Nb atom has moved 1.7 Å away from the defect's site.", "At a charge of +7 and +3 at least one starting structure didn't settle, or moved atoms too far out for this cell, and is left out. At a charge of +7 the correction for the cell's size is 1.1 eV. It takes the charge as a point, and hasn't been tested here at so high a charge, so what rests on that state is less sure than usual. The search stops at a charge of +7, though the defect may have more electrons to lose. So a level may be missing where the Fermi level is low.", "No starting structure put a second electron into the first one's distortion, so a state with two may lie lower than any here, which would deepen its level or add one.", "The charge 0 is stable by only 0.10 eV, which is within this method's error, so it may not be stable at all. In such a compound of Nb, HSE06's gap may be too wide as well as too narrow, and the levels' depths err with it."], "on DD-RSH-CAM": ["Our DFT code then relaxed the perfect cell and ten of the defect's structures in DD-RSH-CAM, on the same lattice. The perfect cell's atoms moved by up to 0.08 Å, which gained 1.75 eV, and the defect's structures were given the same moves beforehand. The valence-band top and the gap of 6.19 eV are DD-RSH-CAM's by our DFT code for the crystal's own cell, whose atoms were relaxed likewise, but on a k-mesh and with its symmetry kept. That widened the gap by 0.16 eV. DD-RSH-CAM's share of exact exchange falls from 100% at short range to 20% at long range, which is the inverse of the crystal's electronic permittivity, and is half way between at 0.3 Å. Where a band edge is made of d levels whose shell isn't full, DD-RSH-CAM's gap can be far too wide: by 1 to 3 eV in the monoxides from MnO to NiO (Liu et al., 2020, J. Phys.: Condens. Matter 32, 015502). In our tests it is 0.7 eV too wide in TiO₂, whose shell is empty, and in LiCoO₂, whose cobalt has no moment, it is 6.5 eV where HSE06 gives 4.2.", "At each structure's end our DFT code searched for a lower electronic state, with the net spin free. The atoms were held in that search, so it can miss a state that is lower only once they have moved. For the states that count it found none more than 0.03 eV lower.", "With r²SCAN, VASP also relaxed the states that are stable or nearly so in a larger supercell, of 190 atoms whose images lie 13.7 Å apart, and corrected them likewise. That changed their energies by +0.36 eV at +7, +0.34 eV at +6, +0.25 eV at +5, +0.14 eV at +4, +0.09 eV at +3, −0.01 eV at +2, −0.07 eV at +1, −0.12 eV at 0 and −0.05 eV at −1. DD-RSH-CAM wasn't run in that cell, and its energies at those charges are given the same changes. Any other charge takes the change of the nearest one that was repeated without a trapped carrier, or of that one's earlier structure where the larger cell chose another. Where its own electron is spread and not trapped, that state takes the change of the one without it.", "As the Fermi level rises through the gap, the defect's charge goes from +7 to +5, then +1, then 0, then −1. (+7/+5) lies 1.96 eV above the valence-band top and 4.23 eV below the conduction-band bottom. It takes more than one electron at once (negative U), and there the charge +6 lies 0.58 eV higher. (+5/+1) lies 2.46 eV above the valence-band top and 3.73 eV below the conduction-band bottom. It takes more than one electron at once (negative U), and there the charge +4 lies 0.94 eV higher, +3 lies 0.33 eV higher and +2 lies 0.41 eV higher. (+1/0) lies 5.16 eV above the valence-band top and 1.03 eV below the conduction-band bottom. (0/−1) lies 5.58 eV above the valence-band top and 0.61 eV below the conduction-band bottom.", "Counting from the valence-band top, the study from r²SCAN's energies, in HSE06's gap of 5.0 eV, has (+7/+5) at 1.09 eV; (+5/+1) at 1.65 eV; (+1/0) at 4.33 eV. That puts (+7/+5) 3.94 eV, (+5/+1) 3.38 eV and (+1/0) 0.70 eV below HSE06's conduction-band bottom. That study's energy at a charge of 0 isn't plain r²SCAN's, whose self-interaction tends to spread a carrier. The trapped electron's energy is taken from its orbital, as calculated in the same structure without that carrier.", "At a charge of +5, it has 2 O at 1.70 Å, where O had 2 Nb at 1.83 to 2.13 Å and 1 Li at 2.10 Å (of which 1 Li is now 3.33 Å away and 2 Nb are now 3.31 to 3.64 Å away), and lies 1.6 Å off the site, and one Nb atom has moved 1.7 Å away from the defect's site.", "At a charge of +3 it can rearrange, but the best such structure that was found misses being stable by 0.33 eV where it comes nearest: it has 1 O at 1.77 Å, where O had 2 Nb at 1.83 to 2.13 Å and 1 Li at 2.10 Å (of which 1 Li is now 2.32 Å away and 2 Nb are now 2.65 to 2.80 Å away), and lies 0.8 Å off the site, and one O atom has moved 0.8 Å towards the defect's site.", "The defect's own relaxation in DD-RSH-CAM gained 0.77 eV at +7, 0.62 eV at +6, 0.50 eV at +5, 0.29 eV at +4, 0.28 eV at +3, 0.29 eV at +2, 0.11 eV at +1, 0.13 eV at 0 and 0.17 eV at −1. With self-interaction taken out, the study in r²SCAN traps an electron 0.70 eV from the conduction-band bottom, at a charge of 0. Methods can differ by half an eV or more on such a carrier, even on one structure.", "The following capture's numbers are only for information, and aren't settled, since one of its two states isn't counted as stable. At a charge of +2 the defect can capture an electron from the conduction-band bottom, which frees 4.14 eV. The atoms then move, by 3.7 amu^½ Å in mass-weighted distance, and give 1.78 eV to phonons, so the emission peaks at 2.37 eV. Of that relaxation, 0.29 eV is the correction for the cell's size, mostly for the ions' polarisation beyond it. The motion and its forces are only those within the cell. By the forces that set off that motion, the phonons' mean energy is 50 meV, and so the Huang–Rhys factor is 36. That makes the band 0.70 eV wide at half its height in the cold, and 0.81 eV at 300 K. The two states' parabolas cross 0.79 eV up, which is the classical barrier to capture without light. Any error in DD-RSH-CAM's gap passes into these energies. This capture is at the level (+2/+1), 2.05 eV above the valence-band top and 4.14 eV below the conduction-band bottom. That isn't among the levels above, since the state at a charge of +2 misses being stable by 0.41 eV where it comes nearest.", "At a charge of +7 and +3 at least one starting structure didn't settle, or moved atoms too far out for this cell, and is left out. At a charge of +7 the correction for the cell's size is 1.1 eV. It takes the charge as a point, and hasn't been tested here at so high a charge, so what rests on that state is less sure than usual. The search stops at a charge of +7, though the defect may have more electrons to lose. So a level may be missing where the Fermi level is low.", "No starting structure put a second electron into the first one's distortion, so a state with two may lie lower than any here, which would deepen its level or add one."]}, "run_times": ["HSE06 single point, with a search for lower states, in our DFT code, 2 runs (80 atoms): 359 to 379 s each on 8 vCPUs (AMD EPYC).", "HSE06 relaxation, with a search for lower states, in our DFT code, 11 runs (80 atoms): 281 to 2,598 s each on 8 vCPUs (AMD EPYC, Intel Xeon).", "HSE06 band edges of the host in our DFT code (10 atoms): 14 s on 16 vCPUs (AMD EPYC).", "HSE06 relaxation of the host's own cell in our DFT code (10 atoms): 31 s on 8 vCPUs (AMD EPYC).", "HSE06 band edges of the host in our DFT code (10 atoms): 104 s on 8 vCPUs (Intel Xeon).", "DD-RSH-CAM single point, with a search for lower states, in our DFT code, 2 runs (80 atoms): 193 to 384 s each on 8 vCPUs (AMD EPYC).", "DD-RSH-CAM relaxation, with a search for lower states, in our DFT code, 11 runs (80 atoms): 386 to 4,936 s each on 8 vCPUs (AMD EPYC, Intel Xeon).", "DD-RSH-CAM band edges of the host in our DFT code (10 atoms): 30 s on 16 vCPUs (AMD EPYC).", "DD-RSH-CAM relaxation of the host's own cell in our DFT code (10 atoms): 57 s on 8 vCPUs (AMD EPYC).", "DD-RSH-CAM band edges of the host in our DFT code (10 atoms): 84 s on 8 vCPUs (Intel Xeon).", "HSE06 single point of a reference in our DFT code, 2 runs (2 to 4 atoms): 10 to 15 s each on 8 vCPUs (AMD EPYC).", "r²SCAN single point, with a search for lower states, in our DFT code, 5 runs (80 atoms): 29 to 43 s each on 8 vCPUs (AMD EPYC).", "r²SCAN single point of a reference in our DFT code, 2 runs (2 to 4 atoms): 4 to 9 s each on 8 vCPUs (AMD EPYC, Intel Xeon).", "G₀W₀ of the host in our DFT code (10 atoms): 11 s on 16 vCPUs (AMD EPYC).", "G₀W₀ of a doped supercell in our DFT code, 2 runs (80 atoms): 60 to 113 s each on 16 vCPUs (AMD EPYC, Intel Xeon)."]}